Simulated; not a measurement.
{"formula": "Sc6MgBi2", "space_group": "P-62m", "property": "electric field gradients and quadrupole couplings", "method": {"name": "r²SCAN", "program": "dft", "known_error": "In our tests on 74 crystals, 83 quadrupole couplings of various elements lay typically 10% from the measured ones, and within 25% four times in five, though small ones can be far off."}, "notes": ["The gradients are for atoms at rest. Vzz is the tensor's principal value of largest size. A coupling is the size of eQVzz/h, for the isotope's tabulated quadrupole moment Q (Stone, IAEA, INDC(NDS)-0833, 2021, and for Bi arXiv:2503.19488). A site's number counts its element's sites in the structure's order. The gradients are calculated with harder PAW data than usual, which can change the gradients at elements other than Bi by about a tenth.", "Spin–orbit coupling is left out, which can move the gradients at and beside Bi. In our tests it moved some heavy elements' by next to nothing, and Bi's in Bi₂Se₃ by over half."], "caution": "Some of these results are doubtful; see the notes after them.", "structure": {"cell": {"a": 7.98, "c": 4.006}, "sites": [["Sc", "3f", 0.3942, 0, 0], ["Sc", "3g", 0.7356, 0, 0.5], ["Mg", "1a", 0, 0, 0], ["Bi", "2d", "1/3", "2/3", 0.5]], "relaxed_in": "r²SCAN", "starting_structure": "a calculated one from the Alexandria database"}, "values": {"sites": {"Sc1": {"Vzz_1e21_V_per_m2": -2.33, "asymmetry": 0.24, "isotope": "45Sc", "quadrupole_coupling_size_MHz": 12.4, "highest_NQR_line_MHz": 2.64}, "Sc2": {"Vzz_1e21_V_per_m2": -0.45, "asymmetry": 0.08, "isotope": "45Sc", "quadrupole_coupling_size_MHz": 2.4, "highest_NQR_line_MHz": 0.513}, "Mg": {"Vzz_1e21_V_per_m2": 0.99, "asymmetry": 0.0, "isotope": "25Mg", "quadrupole_coupling_size_MHz": 4.75, "highest_NQR_line_MHz": 1.42}, "Bi": {"Vzz_1e21_V_per_m2": 6.74, "asymmetry": 0.0, "Vzz_axis": "along c", "isotope": "209Bi", "quadrupole_coupling_size_MHz": 68.7, "highest_NQR_line_MHz": 11.5}}}, "ground_state": {"method": "r²SCAN", "program": "dft", "energy_above_hull_meV_per_atom": 93, "magnetic_order": "none"}, "notes_on_the_results": {"notes": ["By Löwdin's projections, Bi's p orbital along the axis of Vzz holds 1.34 electrons, and the two across it 1.38 each on average. These counts move charge from anions to cations, so they compare only between sites with like neighbours, and to about 0.03 electron. In our tests an imbalance of under 0.2 electron followed the gradient poorly.", "At Sc1, Sc2 and Mg, a coarser mesh of k-points may change the gradient by up to a quarter, or by 0.04 × 10²¹ V/m² where it is small."]}, "run_times": {"this_property": ["r²SCAN single point with electric field gradients (9 atoms, 2,420 k-points, 800 eV cutoff): 76 s on 16 vCPUs (Intel Xeon).", "r²SCAN single point with electric field gradients (9 atoms, 1,024 k-points, 800 eV cutoff): 2.2 min on 4 vCPUs (Intel Xeon).", "r²SCAN single point (9 atoms, 588 k-points): 57 s on 4 vCPUs (Intel Xeon).", "Together these used 33 vCPU-minutes."]}}